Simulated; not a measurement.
{"formula": "Ba2V4Te3O18", "space_group": "C2/c", "property": "relaxed structure and ground state", "method": {"name": "revPBE+D3", "program": "dft", "in_general": "The crystal is relaxed with density functional theory in a plane-wave PAW code, using revPBE+D3, with spin. That is revPBE, a GGA functional, with the D3(BJ) correction for dispersion forces. DFT starts from a learned potential's guess (PET-MAD or PET-OMat) where that lies near the starting structure, and from the starting structure too where the guess goes far. A few collinear magnetic orders are tried wherever a moment survives, and the relaxation keeps the starting symmetry unless such an order lowers it. All this is at 0 K, for perfectly ordered crystals, without zero-point energy, spin–orbit coupling or a Hubbard U."}, "structure": {"cell": {"a": 19.924, "b": 5.571, "c": 14.815, "beta": 98.69}, "sites": [["Ba", "8f", 0.1645, 0.0681, 0.2917], ["V", "8f", 0.0171, 0.1016, 0.1011], ["V", "8f", 0.2248, 0.0148, 0.0855], ["Te", "4e", 0, 0.6215, 0.25], ["Te", "8f", 0.1098, 0.4114, 0.9691], ["O", "8f", 0.0233, 0.1932, 0.9821], ["O", "8f", 0.0454, 0.1495, 0.6842], ["O", "8f", 0.0552, 0.2147, 0.3749], ["O", "8f", 0.0785, 0.2888, 0.149], ["O", "8f", 0.0925, 0.327, 0.8423], ["O", "8f", 0.1653, 0.1218, 0.9868], ["O", "8f", 0.1923, 0.2029, 0.6407], ["O", "8f", 0.1957, 0.407, 0.4399], ["O", "8f", 0.2377, 0.2409, 0.1594]], "relaxed_in": "revPBE+D3", "starting_structure": "a measured one from the Crystallography Open Database", "before_relaxation": {"space_group": "C2/c", "cell": {"a": 19.81, "b": 5.619, "c": 14.817, "beta": 98.87}, "sites": [["Ba", "8f", 0.164, 0.0646, 0.2953], ["V", "8f", 0.0176, 0.0934, 0.1012], ["V", "8f", 0.2258, 0.0166, 0.0868], ["Te", "4e", 0, 0.6253, 0.25], ["Te", "8f", 0.1101, 0.3997, 0.9691], ["O", "8f", 0.0253, 0.1855, 0.9816], ["O", "8f", 0.0456, 0.155, 0.6861], ["O", "8f", 0.0528, 0.2106, 0.3734], ["O", "8f", 0.0802, 0.2718, 0.1486], ["O", "8f", 0.0906, 0.3262, 0.8438], ["O", "8f", 0.1667, 0.1241, 0.9864], ["O", "8f", 0.1944, 0.2002, 0.6409], ["O", "8f", 0.1944, 0.4144, 0.4371], ["O", "8f", 0.237, 0.2387, 0.1606]]}}, "values": {"volume_Å3_per_atom": 15.05, "density_g_per_cm3": 4.7, "formation_energy_eV_per_atom": -1.993, "band_gap_eV": 2.84, "least_direct_gap_eV": 2.89, "magnetic_order": "none"}, "measured": ["Measured at an unlisted temperature: a = 19.810 Å, b = 5.619 Å, c = 14.817 Å and β = 98.87° (Liang et al., Journal of Solid State Chemistry, 2017; COD 1560485). The relaxed volume is 0.2% smaller. In the measured cell, the relaxed fractional coordinates put every atom within 0.11 Å of its measured place."], "notes_on_the_results": {"notes": ["Relaxed Ba₂V₄Te₃O₁₈: space group C2/c, 54 atoms in the primitive cell, 15.05 Å³ per atom, 4.70 g/cm³", "Neighbours: Ba has 10 O at 2.69 to 3.15 Å. V1 has 5 O (4 at 1.66 to 1.89 and 1 at 2.14 Å) [VO₅ square pyramid]. V2 has 4 O at 1.65 to 1.84 Å [VO₄ tetrahedron, uneven bonds, angles 105 to 115°]. Te1 and Te2 have 4 O at 1.91 to 2.14 Å. O1 has 2 V at 1.86 and 2.14 Å and 1 Te at 2.14 Å. O2, O6 and O8 have 1 V at 1.79 to 1.89 Å, 1 Te at 1.91 to 2.09 Å (V–O–Te 131 to 135°) and 1 Ba at 2.89 to 3.08 Å. O3 and O4 have 1 V at 1.66 to 1.68 Å and 1 Ba at 2.78 to 2.80 Å. O5 has 2 Te at 1.92 and 2.14 Å (127° apart) and 1 Ba at 2.79 Å. O7 has 1 V at 1.65 Å and 2 Ba at 2.82 and 3.15 Å. O9 has 1 V at 1.66 Å and 2 Ba at 2.69 and 2.78 Å. The shortest V–V distance is 3.18 Å and Ba–V 3.46 Å.", "DFT ends in this structure both from the starting structure and from a learned potential's guess.", "Formation energy: −1.993 eV per atom, from bcc Ba (space group Im-3m), bcc V (space group Im-3m), trigonal Te (space group P3_121) and O₂ molecules.", "Magnetism: no moments survive from a start with parallel spins.", "Band gap (revPBE+D3): 2.84 eV, indirect, from the zone-boundary point k = (0.5, 0.5, 0) to a point near k = (0, 0.13, 0). The least direct gap is 2.89 eV, at the zone-boundary point k = (0.5, 0.5, 0). Here k is in the reciprocal axes of the conventional cell."]}, "run_times": {"this_calculation": ["The learned potential PET-OMat, first guess at the structure, which DFT may not use (54 atoms): 11 s on 4 vCPUs (Intel Xeon).", "revPBE+D3 single point, 3 runs (54 atoms): from 24 s (15 k-points, spin-polarised) to 42 s (60 k-points) on 16 vCPUs, summing to 1.7 min.", "revPBE+D3 relaxation, 2 runs (54 atoms): 15 s (10 k-points, 7 steps) and 20 s (15 k-points, 10 steps) on 16 vCPUs (AMD EPYC).", "revPBE+D3 single point with band energies, 2 runs (54 atoms, 15 k-points): 22 s (bands at 41 k-points) and 64 s (bands at 38 k-points) on 16 vCPUs.", "s-dftd3, D3 dispersion energies at several volumes (54 atoms): 1 s on 4 vCPUs (AMD EPYC).", "Together these used 61 vCPU-minutes."]}}